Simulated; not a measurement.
{"formula": "Nb2CAs", "space_group": "P6_3/mmc", "property": "sound speeds, the Debye temperature, and rough estimates of the thermal conductivity", "method": {"name": "Christoffel's equation for sound, starting from the crystal as relaxed in PBEsol", "program": "dft", "run_in": "PBEsol", "by_quantity": ["Debye temperature, longitudinal speed of sound, transverse speed of sound: PBEsol, from the elastic constants"], "in_general": "The elastic constants, from strained cells in the ground state's own method, give the speeds and the Debye temperature. Cahill's model gives the conductivity of a glass, and Slack's formula a rough one for the crystal, with no scattering calculated and the anharmonicity guessed from Poisson's ratio. In our test on 51 measured crystals, with r²SCAN's elastic constants, Slack's was typically off by a factor of 2.6, either way. The ground state's own program gives the stresses. Our own scripts fit the elastic constants to them, and apply the published formulas."}, "structure": {"cell": {"a": 3.298, "c": 11.911}, "sites": [["Nb", "4f", "1/3", "2/3", 0.5944], ["C", "2a", 0, 0, 0], ["As", "2c", "1/3", "2/3", 0.25]], "relaxed_in": "PBEsol", "starting_structure": "a calculated one from the Materials Project"}, "values": {"longitudinal_sound_speed_of_a_polycrystal_in_km/s": 6.99, "shear_sound_speed_of_a_polycrystal_in_km/s": 3.99, "Debye_mean_of_the_sound_speeds_in_km/s": 4.39, "highest_sound_speed_in_any_direction_in_km/s": 7.45, "lowest_sound_speed_in_any_direction_in_km/s": 3.28, "acoustic_impedance_of_a_polycrystal_in_MRayl": 56.4, "Debye_temperature_from_the_elastic_constants_in_K": 543, "least_lattice_thermal_conductivity_at_300_K_by_Cahill's_model_in_W/(m_K)": 1.17, "lattice_thermal_conductivity_at_300_K_by_Slack's_formula_in_W/(m_K)": null}, "notes_on_the_results": {"notes": ["Sound, from the elastic constants by the DFT code's PBEsol: in a polycrystal 6.99 km/s lengthwise and 3.99 in shear, from a bulk modulus of 223 GPa, a shear modulus of 128 GPa and a density of 8.07 g/cm³. Its acoustic impedance is 56.4 MRayl.", "The three waves' speeds in km/s are 6.62, 4.73 and 3.83 along a; 6.63, 4.73 and 4.73 along c. Over all directions they range from 3.28 to 7.45.", "Debye temperature: 543 K, from a mean speed of 4.39 km/s, which is over the single crystal's directions and weights the slowest waves most.", "Cahill's model gives 1.17 W/(m K) at 300 K for the conductivity that its lattice would have as a glass, which is roughly the least that it could have.", "In PBEsol it is a metal, whose electrons carry and scatter heat, so Slack's estimate is left out."]}, "run_times": {"this_calculation": ["PBEsol relaxation in a fixed cell for the elastic constants, 4 runs (8 atoms, 2,646 k-points): from 10 s (3 steps) to 80 s (5 steps) on 16 vCPUs, summing to 2.8 min."]}}